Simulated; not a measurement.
{"formula": "V2O3F3", "space_group": "Cm", "property": "electric field gradients and quadrupole couplings", "method": {"name": "r²SCAN+U+rVV10 (U = 1 eV on V)", "program": "dft", "known_error": "In our tests on 74 crystals, none a known magnet or with a U, 83 quadrupole couplings lay typically 10% from the measured ones, but small ones can be far off, and in four salts with nearly degenerate d orbitals Fe's Mössbauer splittings were mostly 1.6 to 3 times too large."}, "notes": ["The gradients are for atoms at rest. Vzz is the tensor's principal value of largest size. A coupling is the size of eQVzz/h, for the isotope's tabulated quadrupole moment Q (Stone, IAEA, INDC(NDS)-0833, 2021). A site's number counts its element's sites in the structure's order.", "The gradients are those of the magnetic state, whose order, uneven filling of the orbitals or slight distortion can give a site a gradient or an asymmetry that the structure's symmetry forbids. Where it makes a site's atoms differ, the largest is given. An NQR line leaves out the hyperfine field of that order, which would split it.", "The remaining notes are on the crystal's structure and ground state.", "r²SCAN+U+rVV10 can choose the wrong magnetic order, or give one to a crystal that really has none.", "A U can give moments to a compound with one d electron that really has none, as it does the metal SrVO₃, and VO₂, whose ions really pair."], "caution": "The crystal's structure or ground state is in some doubt; see the notes after the results.", "structure": {"cell": {"a": 4.739, "b": 8.485, "c": 4.72, "beta": 103.83}, "sites": [["V", "2a", 0, 0, 0], ["V", "2a", 0.4847, 0, 0.4322], ["O", "2a", 0.6998, 0, 0.2054], ["O", "4b", 0.1881, 0.1451, 0.1917], ["F", "2a", 0.1958, 0, 0.696], ["F", "4b", 0.2049, 0.3582, 0.7127]], "relaxed_in": "r²SCAN+U+rVV10 (U = 1 eV on V)", "starting_structure": "a calculated one from the Alexandria database"}, "values": {"sites": {"V1": {"Vzz_1e21_V_per_m2": 2.93, "asymmetry": 0.1, "Vzz_axis": "at 89° to its shortest bond (to O)", "isotope": "51V", "quadrupole_coupling_size_MHz": 3.68, "highest_NQR_line_MHz": 0.789}, "V2": {"Vzz_1e21_V_per_m2": 4.95, "asymmetry": 0.02, "Vzz_axis": "towards a neighbouring O", "isotope": "51V", "quadrupole_coupling_size_MHz": 6.22, "highest_NQR_line_MHz": 1.33}, "O1": {"Vzz_1e21_V_per_m2": 2.66, "asymmetry": 0.25, "isotope": "17O", "quadrupole_coupling_size_MHz": 1.64, "highest_NQR_line_MHz": 0.487}, "O2": {"Vzz_1e21_V_per_m2": -2.5, "asymmetry": 0.32, "isotope": "17O", "quadrupole_coupling_size_MHz": 1.54, "highest_NQR_line_MHz": 0.454}, "F1": {"Vzz_1e21_V_per_m2": 12.3, "asymmetry": 0.03}, "F2": {"Vzz_1e21_V_per_m2": 6.9, "asymmetry": 0.72}}}, "ground_state": {"method": "r²SCAN+U+rVV10", "program": "dft", "energy_above_hull_meV_per_atom": 77, "magnetic_order": "antiferromagnetic", "kind_of_order_is_decided_in_this_method": false}, "notes_on_the_results": {"notes": ["By Löwdin's projections, V1's d orbitals hold 3.11 electrons, and dxy + dx²−y² − (dxz + dyz)/2 − dz² is +0.12, with z along the axis of Vzz; V2's d orbitals hold 3.12 electrons, and dxy + dx²−y² − (dxz + dyz)/2 − dz² is +0.46, with z along the axis of Vzz. These counts move charge from anions to cations, so they compare only between sites with like neighbours, and to about 0.03 electron. A positive imbalance makes Vzz more positive, but uneven p orbitals, which aren't counted, often outweigh it.", "The remaining notes are on the crystal's structure and ground state.", "The crystal's relaxation began in space group P1 with 8 atoms in the primitive cell, and ended within 0.03 Å of the higher symmetry of space group Cm.", "Another structure of this formula, one from the Materials Project in space group P1, lies 65 meV per atom below the crystal.", "The magnetic order is undecided, since the lowest states are too close to rank with confidence.", "The electrons with a U may settle in several states, and this is the lowest that a search found in this cell."]}, "run_times": {"this_property": ["r²SCAN+U+rVV10 single point with electric field gradients (16 atoms, 224 k-points, spin-polarised): 29 s on 16 vCPUs (AMD EPYC).", "r²SCAN+U+rVV10 single point (16 atoms, 224 k-points, spin-polarised): 50 s on 16 vCPUs (AMD EPYC).", "Together these used 21 vCPU-minutes."]}}